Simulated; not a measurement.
{"formula": "Cr", "space_group": "Im-3m", "property": "sound speeds, the Debye temperature, and rough estimates of the thermal conductivity", "method": {"name": "Christoffel's equation for sound, starting from the crystal as relaxed in LAK", "program": "VASP 6.6.1", "run_in": "LAK", "by_quantity": ["Debye temperature, longitudinal speed of sound, transverse speed of sound: LAK, from the elastic constants"], "in_general": "The elastic constants, from strained cells in the ground state's own method, give the speeds and the Debye temperature. Cahill's model gives the conductivity of a glass, and Slack's formula a rough one for the crystal, with no scattering calculated and the anharmonicity guessed from Poisson's ratio. In our test on 51 measured crystals, with r²SCAN's elastic constants, Slack's was typically off by a factor of 2.6, either way. The ground state's own program gives the stresses. Our own scripts fit the elastic constants to them, and apply the published formulas."}, "structure": {"cell": {"a": 3.021}, "sites": [["Cr", "2a", 0, 0, 0]], "relaxed_in": "LAK", "starting_structure": "a measured one from the Crystallography Open Database"}, "values": {"longitudinal_sound_speed_of_a_polycrystal_in_km/s": 7.15, "shear_sound_speed_of_a_polycrystal_in_km/s": 4.71, "Debye_mean_of_the_sound_speeds_in_km/s": 5.15, "highest_sound_speed_in_any_direction_in_km/s": 7.45, "lowest_sound_speed_in_any_direction_in_km/s": 4.5, "acoustic_impedance_of_a_polycrystal_in_MRayl": 44.8, "Debye_temperature_from_the_elastic_constants_in_K": 639, "least_lattice_thermal_conductivity_at_300_K_by_Cahill's_model_in_W/(m_K)": 1.28, "lattice_thermal_conductivity_at_300_K_by_Slack's_formula_in_W/(m_K)": 359.9}, "notes_on_the_results": {"notes": ["Sound, from the elastic constants by VASP's LAK: in a polycrystal 7.15 km/s lengthwise and 4.71 in shear, from a bulk modulus of 135 GPa, a shear modulus of 139 GPa and a density of 6.26 g/cm³. Its acoustic impedance is 44.8 MRayl.", "The three waves' speeds in km/s are 7.45, 4.50 and 4.50 along a. Over all directions they range from 4.50 to 7.45.", "Debye temperature: 639 K, from a mean speed of 5.15 km/s, which is over the single crystal's directions and weights the slowest waves most.", "Cahill's model gives 1.28 W/(m K) at 300 K for the conductivity that its lattice would have as a glass, which is roughly the least that it could have.", "Slack's formula gives 360 W/(m K) at 300 K, for 1 atom in the primitive cell and a Grüneisen parameter of 1.01, which is only guessed from Poisson's ratio, 0.12. No scattering of phonons was calculated."]}, "run_times": {"this_calculation": ["The learned potential PET-OMat, finite-difference Hessian to precondition DFT's relaxation, 3 runs (2 atoms): 1 s each on 4 vCPUs (AMD EPYC), summing to 3 s.", "VASP, LAK relaxation in a fixed cell for the elastic constants, 2 runs (2 atoms, 27×27×27 k-mesh, spin-polarised, 1 step): 5.7 to 8.2 min each on 32 vCPUs (AMD EPYC).", "VASP, LAK relaxation in a fixed cell for the elastic constants (2 atoms, 27×27×27 k-mesh, spin-polarised, 1 step): 71 s on 16 vCPUs (AMD EPYC).", "Together these used 7.7 vCPU-hours."]}}